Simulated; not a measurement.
{"material": "amorphous Hf₆₀Al₄₀ oxide", "nominal_atomic_percent": {"Al": 14.29, "Hf": 21.43, "O": 64.29}, "how_its_cells_were_made": "The learned potential PET-MAD-S 1.6 cooled 6 melts of about 98 atoms (starting temperature 4300 to 4500 K) at 94 to 98 K/ps, with its pressure corrected to DFT's, to 45% of their starting temperature, and then to 300 K in a few ps. VASP, in r²SCAN+rVV10 without spin, then relaxed each glass's atoms and volume at 0 K. Springs kept the hot anions from pairing. So fast a quench leaves more disorder than a real glass has, and the composition may really crystallise or unmix.", "cell": "Number 5 of 6. One cell's values scatter about the glass's.", "atoms_in_the_cell": {"Al": 14, "Hf": 21, "O": 63}, "structure": {"method": "A learned potential's quench, last relaxed in r²SCAN+rVV10 by our DFT code.", "cubic_cell_side_angstrom": 10.522, "positions_angstrom": {"Al": [[2.81, 8.53, 0.69], [6.21, 4.19, 3.73], [6.29, 7.32, 7.94], [0.4, 3.63, 10.02], [2.75, 5.91, 9.65], [8.57, 4.91, 7.98], [3.02, 0.87, 1.8], [0.97, 3.37, 2.64], [6.46, 3.01, 6.68], [0.63, 0.42, 1.19], [8.65, 4.4, 1.45], [2.46, 2.69, 5.51], [1.61, 8.29, 4.52], [10.25, 6.35, 9.97]], "Hf": [[9.44, 7.14, 6.57], [5.55, 2.22, 1.51], [8.27, 1.18, 2.89], [7.81, 2.59, 9.77], [4.14, 5.21, 6.5], [5.37, 0.71, 4.35], [0.65, 6.32, 2.09], [0.21, 0.97, 5.01], [4.85, 8.13, 4.94], [3.79, 2.6, 9.21], [8.98, 4.55, 4.62], [8.54, 8.5, 3.9], [5.68, 5.26, 0.15], [1.85, 7.85, 7.75], [7.73, 10.4, 7.17], [0.26, 0.78, 8.35], [3.79, 5.79, 2.74], [3.19, 10.52, 6.65], [6.11, 8.72, 1.91], [5.64, 10.13, 9.7], [9.09, 9.27, 0.11]], "O": [[4.71, 9.5, 3.29], [8.88, 6.63, 4.68], [1.5, 1.8, 1.79], [2.08, 9.9, 1.59], [1.58, 1.6, 6.68], [7.56, 4.65, 0.0], [6.44, 2.32, 3.47], [8.38, 8.82, 6.05], [6.27, 9.09, 8.01], [9.46, 5.95, 1.12], [7.04, 0.95, 8.97], [7.78, 2.57, 1.32], [9.11, 9.91, 8.63], [2.56, 7.08, 1.64], [5.07, 9.89, 5.83], [9.74, 4.76, 9.23], [5.21, 4.22, 2.09], [4.84, 5.2, 4.41], [2.23, 4.65, 2.41], [4.16, 0.71, 8.37], [0.53, 10.42, 10.1], [7.76, 4.71, 2.98], [7.18, 10.32, 3.83], [0.01, 4.81, 3.4], [4.86, 3.55, 7.4], [1.23, 5.4, 10.39], [7.89, 6.55, 7.89], [3.79, 4.6, 10.15], [5.47, 6.85, 6.44], [9.54, 0.86, 6.64], [9.27, 2.41, 4.13], [3.91, 1.46, 0.38], [1.76, 10.05, 4.91], [1.33, 2.47, 4.2], [2.63, 4.36, 5.71], [4.15, 1.54, 2.88], [0.77, 7.67, 5.97], [6.68, 1.36, 6.19], [5.44, 6.45, 9.16], [6.99, 4.07, 5.38], [9.75, 2.24, 9.37], [3.87, 1.63, 5.5], [1.64, 9.84, 7.85], [7.05, 8.83, 10.4], [3.12, 7.27, 4.18], [6.55, 7.81, 3.82], [10.28, 3.51, 1.21], [10.5, 7.91, 0.35], [5.29, 6.75, 1.55], [2.83, 5.96, 7.86], [9.53, 5.0, 6.52], [7.54, 3.52, 7.97], [1.81, 2.75, 9.3], [5.7, 3.01, 10.12], [9.4, 0.36, 1.36], [6.34, 0.35, 1.26], [10.51, 7.13, 8.35], [8.21, 8.58, 1.96], [3.28, 8.45, 6.48], [9.68, 10.31, 3.84], [0.35, 7.84, 3.33], [4.45, 9.16, 0.5], [2.61, 7.71, 9.66]]}}, "density": {"method": "The volume that VASP's r²SCAN+rVV10 gave after the learned potential's quench.", "known_error": "It was 4% from the measured density (root mean square) in 45 oxide glasses and dense films.", "g_per_cm3": 7.32}, "thermal_conductivity": {"method": "Calculated by the harmonic theory of Allen and Feldman, in r²SCAN+rVV10 without spin, by our plane-wave PAW DFT code. That relaxed the cell's atoms again at its volume, to 0.003 eV/Å, and found its force constants by perturbation theory, at 500 eV and Γ. They were interpolated to 4×4×4 wavevectors, with the long-ranged forces of the Born charges. A mode's diffusivity sums its couplings to the others by the heat flux, and we gave that sum's delta function a Gaussian's standard deviation of 1.3 meV, which is four spacings of the lower half of the modes. The modes have Bose–Einstein statistics, and the structure is frozen at every temperature. Anharmonicity, the long free paths of sound waves, any electrons' heat and a film's interfaces are left out.", "known_error": "It usually reads low, and it failed its check on films. For about 55 bulk oxide glasses at room temperature, it gave a median 0.8 of the measured value, and 0.65 to 1.1 for eight in ten. About a quarter of those were measured as diffusivities, which we multiplied by our own heat capacities. For 19 oxide and nitride films the median was 0.8 too, but that range was 0.5 to 1.6, and it predicted the changes between one laboratory's films no better than assuming none. In–Zn and In–Ga–Zn oxides read 0.45 to 0.75, and no oxide of Hf or Zr could be checked. Other temperatures are nearly unchecked, and the cold values can be much lower still, as Si₃N₄'s was at 100 K.", "at_300_k_w_per_m_k": 0.858, "along_x_y_and_z_at_300_k_w_per_m_k": [0.84, 0.842, 0.893], "by_temperature_w_per_m_k": {"100 K": 0.378, "150 K": 0.546, "200 K": 0.681, "250 K": 0.783, "300 K": 0.858, "400 K": 0.955, "500 K": 1.01, "600 K": 1.05}}, "dielectric_response": {"method": "Perturbation theory in r²SCAN+rVV10 by our DFT code, on a shifted 2×2×2 mesh, with the ions' part from the harmonic modes at Γ. One soft mode can dominate that part in a cell.", "known_error": "These weren't themselves checked against measurements. In 356 oxide cells both constants were a median 2% above those of a method in VASP, whose static constant erred by about 25% against measured oxides. That one was 1.6 to 1.8 times too high for five of nine films with much La or Zr, and only 0.4 to 0.6 of the four highest measured constants, those of Nb₂O₅, SrTa₂O₆, LaLuO₃ and a bismuth borate.", "electronic_dielectric_constant": 3.77, "static_dielectric_constant": 14.9, "mean_born_charges_e": {"Al": 2.98, "Hf": 4.76, "O": -2.25}}, "run_times": ["r²SCAN+rVV10 relaxation, perturbation theory with a field and Allen–Feldman sums in our DFT code (98 atoms): 545 s on 16 vCPUs (AMD EPYC)."]}